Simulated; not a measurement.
{"formula": "BeTe", "space_group": "P6_3mc", "property": "point defect", "of": {"defect": "Te vacancy"}, "method": {"name": "DD-RSH-CAM supercell at one k-point, with the atoms held where r²SCAN left them after a search in PBEsol, and corrected for its size", "program": "VASP 6.6.1, with our DFT code for the band gap and the permittivities, and pydefect 0.10.1 for the correction", "known_error": "Seven anion vacancies' levels were 0.2 eV from measured ones on average."}, "notes": ["Charges from +2 to −4 were calculated, in a supercell of 48 atoms whose images lie 10.3 Å apart. There, at one mean-value k-point, away from Γ, VASP relaxed 23 defect structures with PBEsol, and then, with r²SCAN, the best at each charge that the defect held. A relaxation stops, often at its first step in the second functional, once it is predicted to gain under 4 meV more in the first or 8 meV in the second, and that gain is counted. One that runs out of steps may have up to 50 meV left. The size correction (after Kumagai and Oba) uses a static permittivity of 7.9 to 8.3 by axis.", "VASP then ran DD-RSH-CAM on six of the defect's structures and on the perfect cell, with the atoms held. Those are the states that were stable in r²SCAN or might become so, and the hybrid hasn't tested any other charge. The valence-band top is the perfect cell's highest level, moved by r²SCAN's step from its k-point to the true top, and the gap of 3.2 eV is DD-RSH-CAM's by our DFT code. These values leave out spin–orbit coupling, which narrows the ground state's gap by 0.29 eV. DD-RSH-CAM's share of exact exchange falls from 100% at short range to 15% at long range, which is the inverse of the crystal's electronic permittivity, and is half way between at 0.4 Å.", "The remaining notes are on the crystal's structure and ground state.", "The gap in r²SCAN is typically 20 to 30% too narrow, by our tests.", "With spin–orbit coupling a gap in r²SCAN is usually too narrow, so it needn't be nearer the real one than the gap without."], "caution": "Some of these results are doubtful; see the notes after them.", "structure": {"cell": {"a": 3.987, "c": 6.582}, "sites": [["Be", "2b", "1/3", "2/3", 0], ["Te", "2b", "1/3", "2/3", 0.3736]], "relaxed_in": "r²SCAN", "starting_structure": "a calculated one from the Materials Project"}, "values": {"host_band_gap_eV": 3.15, "stable_charges": [2, 1, 0, -2], "further_charges_may_be_stable": true, "transition_levels": [{"charges": "+2/+1", "above_valence_band_eV": 1.33, "below_conduction_band_eV": 1.82}, {"charges": "+1/0", "above_valence_band_eV": 1.46, "below_conduction_band_eV": 1.69}, {"charges": "0/-2", "above_valence_band_eV": 2.16, "below_conduction_band_eV": 0.99}]}, "ground_state": {"method": "r²SCAN", "program": "our DFT code", "energy_above_hull_meV_per_atom": 6, "magnetic_order": "none"}, "notes_on_the_results": {"notes": ["The study in r²SCAN has these doubts. A charge more negative than −2 would be unusual for this defect, and isn't counted. Whether a charge more negative than −2 is stable isn't known, since that turns on an energy that this method can't give. The hybrid ran only on its structures, so a level beside a charge of −3 isn't settled here either.", "As the Fermi level rises through the gap, the defect's charge seems to go from +2 to +1, then 0, then −2, then −3. (+2/+1) lies 1.33 eV above the valence-band top and 1.82 eV below the conduction-band bottom. (+1/0) lies 1.46 eV above the valence-band top and 1.69 eV below the conduction-band bottom. (0/−2) lies 2.16 eV above the valence-band top and 0.99 eV below the conduction-band bottom. It takes more than one electron at once, but there the charge −1 lies 0.08 eV higher, so near that a negative U isn't shown. (−2/−3) isn't settled, and came out 2.66 eV above the valence-band top and 0.49 eV below the conduction-band bottom.", "Counting from the valence-band top, the study from r²SCAN's energies, in HSE06's gap of 2.9 eV, has (+2/+1) at 1.09 eV; (+1/0) at 1.26 eV; (0/−2) at 1.99 eV; (−2/−3) at 2.47 eV. That puts (+2/+1) 1.83 eV, (+1/0) 1.66 eV, (0/−2) 0.93 eV and (−2/−3) 0.45 eV below HSE06's conduction-band bottom. Not all of that study's levels are settled.", "At a charge of +2, its 4 nearest Be (at first 2.45 Å away) move about 0.55 Å outwards. At a charge of +1, with one unpaired electron and 67% of the atoms' spin on four Be, its 4 nearest Be (at first 2.45 Å away) move about 0.25 Å outwards. At a charge of 0, its 4 nearest Be (at first 2.45 Å away) move about 0.15 Å inwards. At a charge of −2, one Be atom nearby moves 2.8 Å, into the empty site, and then has 3 Be at 2.04 to 2.39 Å. At a charge of −3, with one unpaired electron and 76% of the atoms' spin on three Be, one Be atom nearby moves 2.8 Å, into the empty site, and then has 3 Be at 2.08 to 2.17 Å.", "At a charge of −3 the defect has more electrons than its kind usually holds. The extra electrons may be trapped on the host's atoms beside it, and no run shows whether they would be lower if trapped far away.", "At a charge of −2 and −3 it has in effect become Be on Te's site beside a vacancy of Be. No barrier to that change was calculated, so a plain vacancy may persist, with other levels. Only the nearest neighbours are listed, so longer bonds may be left out.", "The charge +1 is stable by only 0.06 eV, which is within this method's error, so it may not be stable at all.", "The remaining notes are on the crystal's structure and ground state.", "The crystal lies 6 meV per atom above another structure of this formula, one from the Materials Project in space group F-43m."]}, "run_times": {"this_property": ["Our DFT code, r²SCAN DFPT permittivity and Born charges with their ground state (4 atoms, 144 k-points, 600-point k-mesh for the density and further k-points of its own for the field's response): 29 s on 4 vCPUs (AMD EPYC).", "Our DFT code, RPA@r²SCAN dielectric matrix at one q-point with its ground state (4 atoms, 2×2×2 k-mesh, 813 empty bands, 150 eV screening cutoff): 6 s on 4 vCPUs (AMD EPYC).", "Our DFT code, DD-RSH-CAM single point (4 atoms, 144 k-points): 14 s on 16 vCPUs (AMD EPYC).", "Our DFT code, r²SCAN single point (4 atoms, 144 k-points): 3 s on 4 vCPUs (AMD EPYC).", "Our DFT code, HSE06 single point (4 atoms, 144 k-points): 9 s on 16 vCPUs (AMD EPYC).", "Our DFT code, r²SCAN single point with band energies (4 atoms, 320 k-points, bands at 4 k-points): 8 s on 4 vCPUs (AMD EPYC).", "Our DFT code, r²SCAN DFPT Γ-point phonons, permittivity and Born charges with their ground state (4 atoms, 144 k-points, 600-point k-mesh for the density and further k-points of its own for the field's response): 31 s on 4 vCPUs (AMD EPYC).", "pydefect, finite-size charge corrections, 29 runs: 2 to 3 s each on 4 vCPUs, summing to 62 s.", "Its runs, timed or not, include those on the perfect crystal, and the semilocal search for the defect's structures."]}}